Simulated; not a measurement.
{"material": "amorphous SiO₂/largely crystalline HfO₂ with an oxide layer of 50% Mo and 50% Tm", "family": "dipole layers between amorphous silica and largely crystalline hafnia", "design": {"dopant": "Mo", "codopant": "Tm", "share": 50}, "added_cations_1e14_per_cm2": {"Mo": 3.63, "Tm": 3.63}, "method": "Learned potentials made this structure. NEP89 quenched the two films, and PET-MAD relaxed them, and then, with every mass set to 25 u, melted the middle of the stack at 5000 K, held it at 3200 K for 4.5 ps, cooled it to 1400 K in 9 ps and then to 100 K, and relaxed it. r²SCAN in our DFT code at 500 eV (PAW, Γ point, dipole correction) then relaxed it for up to 12 steps, towards 0.12 eV/Å. Atoms tagged 0 stayed where the potentials put them, and those tagged 2 moved as one body. The undoped stacks' and crystalline oxides' values were calculated beforehand in our DFT code, with the same PAW files. A threshold shift is the vacuum step of a blank, which is the same stack with a layer of HfO₂, less this stack's. The learned potential is poor for open 4f shells, so it melted Lu in place of Tm, and only the DFT relaxation tells the two apart. There Tm is trivalent, with its 4f electrons held in the core, so their levels are left out of the gap.", "check_against_measurements": "This method missed its check: for six elements, differences between mean shifts were 0.32 V off, where 0.25 was allowed and predicting no change gives 0.44. That supports a large change's direction, and not its size. The other quantities are unchecked. No measured shift was compared for Mo. No measured shift was compared for Tm.", "limits": "There is no silicon channel, gate metal or fixed charge, and the layer was put at the interface by hand. The potentials have no explicit long-range electrostatics. PET-MAD's energies favour large dipoles more than r²SCAN's do, so it probably exaggerates differences between layers. The slab's free faces can set its gap. The melt's height is fixed by an assumed volume for each oxide, which the added thickness mostly repeats.", "note": "This is one small glass. Its step scatters from glass to glass by 0.6 to 1.2 V, depending on the layer, so only the mean of many is a prediction. A state's shares are as our DFT code divides it among the atoms, and another division would give other shares.", "caution": "Some of these results are doubtful; see the notes after them.", "zero_of_the_shifts": "The blank only adds HfO₂ to HfO₂, which should shift nothing, yet its vacuum step lies 0.26 ± 0.05 V from that of the stack with no layer, for an unknown cause. So the zero of these shifts is unsure by about that much, and those from the blank were mostly more negative than the measured ones. This layer's mean shift is negative from the blank and positive from the stack with no layer, so the calculation doesn't show which way it moves a threshold.", "threshold_shift_of_all_cells_V": {"mean": -0.023, "standard_error": 0.073, "cells": 126, "mean_from_the_stack_with_no_layer": 0.239}, "r2SCAN": {"vacuum_step_hafnia_less_silica_eV": -2.33, "slab_gap_eV": 2.224, "highest_filled_state_shares": {"Si": 0.03, "O": 0.96, "Hf": 0.0, "Mo": 0.0, "Tm": 0.01}, "lowest_empty_state_shares": {"Si": 0.0, "O": 0.38, "Hf": 0.06, "Mo": 0.56, "Tm": 0.0}, "threshold_shift_V": 0.547, "largest_force_left_eV_per_angstrom": 0.088, "dopants": {"Mo": {"effective_coordination_number": 4.14, "oxygen_bond_angstrom": 1.803, "share_of_its_oxygens_on_Si": 0.06, "share_of_its_oxygens_on_Hf": 0.56}, "Tm": {"effective_coordination_number": 5.16, "oxygen_bond_angstrom": 2.216, "share_of_its_oxygens_on_Si": 0.4, "share_of_its_oxygens_on_Hf": 0.5}}, "Si_O_Si_bridges": 42, "oxygens_on_one_Si": 12, "O_O_bonds": 0}, "structure_from_the_learned_potentials": {"cell_angstrom": [10.5, 10.5, 30.0], "elements": "Si Si Si O O Si O Si O O O O O Si O Si O Si O O O Si O O Si O O O O O Si Si Si O Si Si O Si O O O O Si O Si O O O O O Si Si O O O Si Si O O O Si O O Si O O O O O O O O O O Hf O Hf Hf Hf O O Hf O O O O O O Hf Hf O Hf Hf O O Hf Hf O O Hf Hf Hf O O O Hf O Hf O Hf Hf O O O O O Hf O O Hf O O O O O O O O O O Hf O O O O O Hf O O Hf O O O Hf O O Mo Tm O O O O O O O Tm O Mo O O Tm O O Mo O Mo Tm O O O", "tags": "01111111100001010101110111110010001100111110011111000000000100001001011121112222112112211221212212122121211122121112112211112121121122212122222111111111111111111111111111", "positions_angstrom": [[6.223, 4.49, 6.491], [6.066, 4.548, 9.649], [9.165, 1.988, 10.879], [4.122, 3.242, 12.56], [8.617, 6.95, 12.701], [1.399, 5.625, 10.599], [1.082, 4.822, 9.251], [5.415, 10.032, 13.631], [5.597, 1.142, 13.402], [4.187, 0.811, 5.841], [7.568, 8.087, 5.942], [6.368, 3.982, 8.019], [7.666, 4.291, 5.743], [8.297, 3.905, 16.351], [9.73, 7.758, 7.424], [3.537, 10.367, 11.489], [4.166, 2.169, 8.035], [5.016, 2.671, 13.749], [9.373, 4.705, 7.678], [8.762, 3.573, 14.816], [2.548, 0.756, 12.404], [1.455, 1.857, 11.855], [4.89, 8.663, 6.296], [1.109, 2.852, 13.04], [9.495, 7.116, 11.35], [5.934, 6.191, 10.03], [8.398, 7.057, 10.158], [6.688, 9.077, 10.452], [3.679, 10.112, 8.134], [10.27, 10.38, 7.151], [7.285, 10.289, 9.447], [9.988, 9.17, 8.165], [6.169, 7.696, 6.751], [6.127, 0.39, 8.316], [6.859, 7.52, 9.85], [3.462, 3.699, 11.156], [9.416, 6.224, 5.394], [9.2, 7.764, 5.889], [9.551, 3.202, 9.869], [2.338, 2.614, 10.689], [0.101, 1.214, 11.167], [10.488, 8.4, 11.166], [1.354, 8.503, 10.238], [8.571, 9.499, 8.842], [10.389, 3.931, 8.69], [6.743, 7.983, 16.182], [7.973, 1.012, 10.288], [7.115, 4.126, 10.784], [1.948, 7.034, 10.098], [6.214, 6.096, 18.407], [9.216, 4.729, 6.048], [3.746, 9.859, 6.514], [6.428, 7.874, 8.375], [5.076, 3.48, 5.886], [2.205, 9.547, 5.974], [0.645, 10.102, 5.818], [0.906, 2.618, 6.148], [0.977, 9.071, 8.785], [0.717, 1.18, 5.346], [4.574, 3.977, 10.029], [3.995, 2.358, 6.415], [5.842, 6.102, 6.453], [2.51, 2.918, 6.023], [4.596, 0.791, 8.797], [4.404, 0.741, 10.402], [0.59, 2.769, 7.768], [10.373, 3.712, 5.472], [2.556, 9.366, 10.761], [10.183, 8.895, 5.123], [1.4, 6.806, 16.77], [6.454, 3.378, 13.754], [2.578, 5.02, 11.492], [9.743, 4.647, 23.055], [2.533, 0.886, 19.415], [7.785, 7.793, 14.393], [7.83, 0.694, 21.235], [0.994, 0.512, 23.348], [6.243, 8.42, 24.445], [2.739, 3.174, 24.447], [6.243, 9.894, 23.056], [5.022, 0.498, 20.84], [8.138, 0.987, 17.882], [6.242, 1.922, 22.862], [0.906, 0.845, 21.307], [7.976, 3.271, 20.777], [4.491, 1.877, 24.82], [0.992, 1.882, 24.82], [5.082, 8.426, 20.397], [6.181, 2.345, 20.711], [9.742, 3.176, 24.448], [2.744, 9.897, 23.062], [9.683, 2.318, 20.828], [6.239, 3.173, 24.447], [4.382, 8.607, 17.788], [0.992, 7.13, 24.821], [9.746, 8.425, 24.449], [6.726, 9.624, 20.59], [2.743, 1.924, 22.862], [4.356, 3.13, 20.734], [4.492, 0.51, 23.347], [4.49, 5.759, 23.341], [5.63, 9.626, 16.745], [6.246, 7.171, 22.858], [6.911, 6.058, 14.506], [7.988, 1.878, 24.818], [0.8, 10.155, 19.57], [2.616, 5.893, 18.958], [2.753, 6.975, 20.723], [7.993, 7.127, 24.814], [0.992, 5.764, 23.344], [6.011, 6.086, 16.525], [0.988, 4.324, 24.874], [0.888, 9.731, 17.652], [4.005, 5.827, 16.285], [4.375, 2.684, 15.216], [4.491, 4.318, 24.868], [3.995, 9.895, 19.266], [9.516, 7.701, 15.416], [9.748, 1.926, 22.864], [2.743, 8.423, 24.447], [1.016, 9.355, 14.868], [8.924, 2.736, 17.24], [9.815, 1.053, 14.696], [9.82, 6.512, 19.044], [7.991, 4.32, 24.87], [9.052, 10.227, 16.709], [9.745, 9.897, 23.06], [8.266, 5.836, 21.232], [1.409, 1.391, 16.116], [6.242, 4.644, 23.055], [2.52, 2.335, 20.787], [6.474, 2.194, 18.721], [4.494, 7.125, 24.814], [2.741, 7.174, 22.86], [9.753, 7.176, 22.861], [0.36, 5.389, 14.556], [7.991, 5.759, 23.343], [0.87, 3.358, 20.514], [2.739, 4.646, 23.059], [7.992, 0.509, 23.347], [4.494, 9.567, 24.872], [7.991, 9.569, 24.873], [0.995, 9.572, 24.877], [5.246, 2.363, 17.028], [2.415, 8.819, 20.002], [10.286, 8.722, 20.546], [0.367, 10.447, 15.979], [0.453, 2.916, 14.938], [6.996, 9.555, 13.704], [10.46, 5.795, 11.374], [4.707, 9.67, 15.002], [4.473, 0.66, 17.637], [1.382, 4.27, 16.698], [7.88, 8.073, 20.525], [9.685, 0.991, 19.273], [7.854, 1.559, 14.115], [6.792, 10.014, 18.632], [2.804, 5.056, 17.404], [4.363, 5.934, 21.236], [6.68, 4.082, 16.537], [7.808, 4.55, 12.72], [0.92, 6.252, 21.204], [9.025, 5.332, 16.745], [10.458, 6.281, 15.966], [6.723, 1.115, 16.197], [9.614, 7.028, 20.634], [6.263, 6.518, 20.42], [4.569, 9.497, 12.378], [8.644, 2.523, 12.325], [3.779, 3.657, 17.875]]}, "structure_after_r2SCAN": {"cell_angstrom": [10.5, 10.5, 30.0], "elements": "Si Si Si O O Si O Si O O O O O Si O Si O Si O O O Si O O Si O O O O O Si Si Si O Si Si O Si O O O O Si O Si O O O O O Si Si O O O Si Si O O O Si O O Si O O O O O O O O O O Hf O Hf Hf Hf O O Hf O O O O O O Hf Hf O Hf Hf O O Hf Hf O O Hf Hf Hf O O O Hf O Hf O Hf Hf O O O O O Hf O O Hf O O O O O O O O O O Hf O O O O O Hf O O Hf O O O Hf O O Mo Tm O O O O O O O Tm O Mo O O Tm O O Mo O Mo Tm O O O", "tags": "01111111100001010101110111110010001100111110011111000000000100001001011121112222112112211221212212122121211122121112112211112121121122212122222111111111111111111111111111", "positions_angstrom": [[6.223, 4.49, 6.491], [6.077, 4.546, 9.641], [9.183, 1.97, 10.857], [4.132, 3.243, 12.546], [8.643, 7.012, 12.684], [1.406, 5.629, 10.593], [1.079, 4.826, 9.25], [5.448, 10.053, 13.613], [5.625, 1.158, 13.387], [4.187, 0.811, 5.841], [7.568, 8.087, 5.942], [6.368, 3.982, 8.019], [7.666, 4.291, 5.743], [8.357, 3.949, 16.311], [9.73, 7.758, 7.424], [3.552, 10.368, 11.482], [4.166, 2.169, 8.035], [5.063, 2.691, 13.716], [9.373, 4.705, 7.678], [8.806, 3.596, 14.78], [2.55, 0.757, 12.387], [1.467, 1.849, 11.803], [4.89, 8.663, 6.296], [1.099, 2.868, 12.963], [9.515, 7.146, 11.329], [5.956, 6.188, 10.043], [8.413, 7.063, 10.146], [6.696, 9.076, 10.453], [3.679, 10.112, 8.134], [10.27, 10.38, 7.151], [7.284, 10.289, 9.438], [9.988, 9.17, 8.165], [6.169, 7.696, 6.751], [6.127, 0.39, 8.316], [6.868, 7.523, 9.844], [3.47, 3.698, 11.138], [9.416, 6.224, 5.394], [9.2, 7.764, 5.889], [9.561, 3.207, 9.876], [2.364, 2.606, 10.652], [0.12, 1.188, 11.119], [10.508, 8.423, 11.16], [1.374, 8.512, 10.229], [8.571, 9.499, 8.842], [10.389, 3.931, 8.69], [6.796, 8.009, 16.172], [7.981, 1.008, 10.282], [7.127, 4.113, 10.769], [1.956, 7.038, 10.098], [6.241, 6.111, 18.379], [9.216, 4.729, 6.048], [3.746, 9.859, 6.514], [6.428, 7.874, 8.375], [5.076, 3.48, 5.886], [2.205, 9.547, 5.974], [0.645, 10.102, 5.818], [0.906, 2.618, 6.148], [0.977, 9.071, 8.785], [0.717, 1.18, 5.346], [4.583, 3.991, 10.021], [3.995, 2.358, 6.415], [5.842, 6.102, 6.453], [2.51, 2.918, 6.023], [4.596, 0.791, 8.797], [4.422, 0.744, 10.404], [0.59, 2.769, 7.768], [10.373, 3.712, 5.472], [2.587, 9.36, 10.75], [10.183, 8.895, 5.123], [1.467, 6.846, 16.74], [6.505, 3.385, 13.703], [2.581, 5.013, 11.484], [9.776, 4.684, 23.049], [2.577, 0.915, 19.405], [7.837, 7.817, 14.379], [7.882, 0.725, 21.231], [1.027, 0.55, 23.342], [6.276, 8.458, 24.439], [2.772, 3.211, 24.441], [6.276, 9.932, 23.05], [5.082, 0.522, 20.818], [8.216, 1.031, 17.846], [6.276, 1.959, 22.856], [0.943, 0.873, 21.299], [8.017, 3.3, 20.785], [4.524, 1.915, 24.814], [1.026, 1.92, 24.814], [5.155, 8.46, 20.361], [6.225, 2.369, 20.688], [9.776, 3.213, 24.441], [2.777, 9.934, 23.056], [9.718, 2.341, 20.822], [6.273, 3.21, 24.441], [4.452, 8.649, 17.773], [1.026, 7.168, 24.815], [9.779, 8.462, 24.443], [6.795, 9.654, 20.551], [2.776, 1.962, 22.856], [4.398, 3.152, 20.719], [4.526, 0.548, 23.341], [4.524, 5.796, 23.334], [5.7, 9.668, 16.726], [6.279, 7.208, 22.852], [6.994, 6.075, 14.508], [8.022, 1.915, 24.812], [0.845, 10.188, 19.549], [2.654, 5.928, 18.948], [2.791, 7.007, 20.701], [8.027, 7.165, 24.808], [1.025, 5.801, 23.338], [6.053, 6.12, 16.495], [1.022, 4.362, 24.868], [0.944, 9.798, 17.632], [4.044, 5.874, 16.255], [4.45, 2.72, 15.199], [4.524, 4.356, 24.862], [4.046, 9.925, 19.243], [9.596, 7.727, 15.357], [9.782, 1.964, 22.858], [2.777, 8.46, 24.441], [1.131, 9.416, 14.862], [8.986, 2.782, 17.204], [9.892, 1.097, 14.671], [9.854, 6.493, 19.049], [8.024, 4.357, 24.864], [9.126, 10.283, 16.669], [9.778, 9.934, 23.054], [8.303, 5.868, 21.222], [1.496, 1.466, 16.071], [6.275, 4.682, 23.049], [2.557, 2.357, 20.774], [6.544, 2.234, 18.705], [4.527, 7.163, 24.808], [2.775, 7.211, 22.854], [9.787, 7.214, 22.855], [0.443, 5.419, 14.504], [8.025, 5.796, 23.337], [0.911, 3.381, 20.515], [2.773, 4.684, 23.053], [8.026, 0.546, 23.341], [4.528, 9.605, 24.866], [8.025, 9.606, 24.867], [1.028, 9.61, 24.871], [5.302, 2.408, 17.013], [2.465, 8.849, 19.981], [10.339, 8.735, 20.498], [0.46, 10.517, 15.948], [0.507, 2.972, 14.888], [7.036, 9.586, 13.7], [10.464, 5.816, 11.367], [4.757, 9.699, 14.998], [4.546, 0.707, 17.639], [1.425, 4.319, 16.678], [7.94, 8.104, 20.51], [9.735, 1.028, 19.254], [7.893, 1.552, 14.102], [6.882, 10.044, 18.604], [2.851, 5.104, 17.38], [4.396, 5.977, 21.234], [6.744, 4.124, 16.518], [7.88, 4.551, 12.681], [0.964, 6.288, 21.204], [9.104, 5.37, 16.698], [10.538, 6.309, 15.916], [6.775, 1.142, 16.186], [9.665, 7.042, 20.626], [6.306, 6.539, 20.403], [4.586, 9.507, 12.38], [8.68, 2.505, 12.309], [3.833, 3.703, 17.852]]}, "notes_on_the_results": {"known_limit": "Where our DFT code holds a lanthanide's 4f shell in the core, it uses pslibrary's PAW files with an added f projector. That projector was set by agreement with VASP, so a repeat in VASP isn't wholly independent. "}, "run_times": ["melt and quench of 2 cells with the learned potential PET-MAD, 64 runs (170 atoms): 2,460 to 6,256 s each on 4 vCPUs (AMD EPYC, Intel Xeon).", "r²SCAN relaxation in our DFT code, 127 runs (170 atoms): 142 to 1,276 s each on 16 vCPUs (AMD EPYC, Intel Xeon).", "HSE06 single point in our DFT code, 4 runs (170 atoms): 620 to 1,234 s each on 16 vCPUs (AMD EPYC, Intel Xeon)."]}